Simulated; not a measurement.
{"film": "amorphous In–Ga–Zn oxide (In:Ga:Zn = 2:1:3)", "defect": "one added H", "method": "Plane-wave PAW DFT in VASP 6.6.1, with the potentials In_d, Ga_d_GW, Zn, O and H, at 450 eV, in a periodic amorphous cell of about 72 metal atoms, made self-consistent at the one k-point (¼, ¼, ¼). Each run begins with a rough one in PBEsol, which in a charged cell gives a BRMIX warning, as it starts from neutral atoms. Every run is a single point at a structure that r²SCAN relaxed in our DFT code, in a cell that a learned potential had quenched. A defect's structure is a minimum from a search about one site. It needn't be the lowest there, nor its charge the stable one. The cell has one defect for about 100 O, and a uniform background cancels any charge. Its O are matched to the perfect film's by the least movement, which also names any vacant site, and a distance from the defect is from the nearest of that site and its H. r²SCAN and LAK are meta-GGAs, and HSE06 is a screened hybrid. A shift is a core electron's binding energy, as XPS sees it, less its element's mean in the perfect cell. An initial-state shift has no hole, and is that of the depth of r²SCAN's 1s level, for the metals too. A shift with the hole comes from the cost in total energy of taking an electron from one atom's O 1s, In 3d, Ga 2p or Zn 2p shell and out of the cell, while the valence electrons relax, without spin, and the atoms and the other core electrons are held. That cost less the 1s level's depth is set against its mean over eight O, or two atoms of that metal, drawn at random from the perfect cell, and the difference is added to the initial-state shift. A defect's cell is aligned with the perfect one on the levels of the half of the atoms that lie furthest from the defect. The atoms described are any hydroxyl's O, the nearest metal to any H on metal and, where electrons are trapped, the nearby metal or pair of metals whose spheres gain most s electrons in r²SCAN. Beside an H, those must also match the metals that hold the electrons in our DFT code. If that leaves no O or no metal, the most changed one is added, which is that within 4 Å whose 1s level the defect moves most, up or down. In, Ga and Zn count as bonded to O within 2.65, 2.35 and 2.5 Å, and to H within 2.45, 2.2 and 2.25, and H to O within 1.3.", "film's_making": "The film is modelled by 7 cubic, periodic and stoichiometric cells of 162 atoms, with no surface and no hydrogen of their own. A learned potential cooled each from a melt, at 10 K/ps from 1,900 to 700 K, at no pressure. 3 more of this film's cells were dropped for beginning to crystallise. r²SCAN relaxed the cells to zero pressure, though a cube keeps a shear stress of about 1 GPa, and aged them: it put a vacancy (neutral, and +2) or a proton at each O, or a hydride beside each metal atom, relaxed, undid that and relaxed again, and kept any form that was over 0.04 eV lower with no O–O or metal–metal bond. A wider search can still find lower ones. A sputtered or ALD film isn't made so, and its structure may differ.", "known_errors": "An initial-state shift can have the wrong sign beside a defect: in our first 450 or so defects, r²SCAN's hole added 0.4 to 1.0 eV at a hydroxyl, and took 0.3 to 1.0 eV from a metal with trapped electrons, 0.2 ± 0.1 from a hydride's metal and 0.1 ± 0.2 from an O beside a vacancy. Beside a charged defect that was alone, with no free carriers, the shifts would be roughly 0.2 eV higher for each positive charge and lower for each negative one, which can be 100% of them, and that isn't added. The few drawn atoms leave the zero of the shifts with a hole unsure by about 0.04 eV, or 8% of a shift of 0.5 eV. In five defects' cells, a cutoff of 600 eV or four k-points moved r²SCAN's shifts by at most 0.01 eV, or 2% of their mean size. Between gases, such shifts were within about 5% of those of PySCF with all electrons, though each metal had only two or three gases. No larger cell was tried, and no second code has repeated a film.", "lab_check": "Against hydroxyls' measured O 1s shifts in eight crystalline hydroxides and oxyhydroxides, r²SCAN's were 14% (0.16 eV) off on average, mostly too small, which passes our bar of 25%. LAK's and HSE06's were 12% off. In amorphous InGaZnO₄, ZnGa₂O₄ and ZnAl₂O₄, seven separations of O 1s from a metal's line, less the same in that metal's own oxide, were 92% (0.23 eV) off in r²SCAN, which misses that bar, though the sources themselves scatter by 0.1 to 0.3 eV. The shifts of metal–metal bonds in GaSe and InSe had the right sign and were 33% too small, but are too few for a test. No shift at a vacancy or a hydride was checked.", "series": "XPS shifts: added H atoms in amorphous In–Ga–Zn oxide (In:Ga:Zn = 2:1:3)", "cell": {"name": "cell 2, site 127", "atoms_with_no_defect": "In24 Ga12 Zn36 O90", "side_Å": 12.63, "film's_density_g/cm³": 6.06}, "charge": "−1", "hydrogen_is": "H on metal", "atoms_within_4_Å_of_the_defect_or_described_below,_by_their_numbers_in_this_cell,_xyz_in_Å": "H 162: 0.00 0.00 0.00; Zn 40: 0.86 1.10 0.91; In 6: -0.30 -0.34 -1.91; O 135: -1.54 -1.76 -1.06; O 104: -0.58 2.35 1.36; O 109: 1.86 -0.67 -1.98; O 142: -0.61 1.67 -2.31; O 141: 1.38 -0.03 2.59; O 125: 2.62 1.47 0.28; Zn 56: -2.23 1.54 1.38; In 0: -1.02 -2.75 0.81; O 101: 0.99 -3.01 0.76; O 130: -1.14 -1.60 2.76; Zn 45: 3.20 0.63 -1.27; In 11: 2.37 -2.54 -0.92; Zn 44: -0.24 0.05 3.63; O 147: -3.07 2.01 -0.46; Ga 34: -1.90 2.79 -1.68; In 19: 1.99 -2.09 2.48; O 114: 3.36 -1.80 0.88; O 124: -3.35 0.17 2.14", "about_this_form": ["This form came from a search for H on metal, which usually isn't the lowest at this charge: in r²SCAN a hydroxyl beside a metal–metal bond is often lower."], "atoms": [{"line": "O 1s of atom 135", "is": "the most changed O within 4 Å", "neighbours_(and_how_many_O_each_metal_has)": "Ga at 1.90 Å (5 O), In at 2.06 Å (4 O), In at 2.18 Å (6 O)", "from_the_defect_Å": 2.57, "in_the_perfect_film": "Ga at 1.89 Å (4 O), In at 2.03 Å (4 O), In at 2.23 Å (6 O)", "moved_from_there_Å": 0.47, "initial-state_shift_in_r²SCAN_eV": -0.34, "of_which_the_change_from_the_perfect_film_eV": -0.47, "shift_with_the_hole_eV": {"r²SCAN": -0.36, "LAK": -0.33, "HSE06": -0.34}}, {"line": "Zn 2p of atom 40", "is": "the nearest metal to an H on metal", "neighbours": "O at 1.91, 1.95 and 2.09 Å; H at 1.67 Å; nearest metal Zn at 2.91 Å", "from_the_defect_Å": 1.67, "in_the_perfect_film": "O at 1.88, 1.89, 2.06 and 2.17 Å; nearest metal Zn at 2.64 Å", "moved_from_there_Å": 0.62, "initial-state_shift_in_r²SCAN_eV": -0.08, "of_which_the_change_from_the_perfect_film_eV": 0.01, "shift_with_the_hole_eV": {"r²SCAN": -0.34, "LAK": -0.39, "HSE06": -0.39}}], "other_atoms_within_4_Å": {"columns": "the atom (and its neighbours), its distance from the defect in Å, its initial-state shift in r²SCAN, and the change in that from the perfect film, in eV", "rows": ["In 6 (4 O and 1 H, was 4 O) 1.96 0.23 -0.17", "O 104 (InZn2) 2.77 -0.44 -0.34", "O 109 (In2Zn2) 2.80 0.23 -0.12", "O 142 (InGaZn) 2.91 0.01 -0.18", "O 141 (InZn3) 2.93 -0.05 -0.11", "O 125 (InZn2) 3.02 -0.91 -0.07", "Zn 56 (4 O) 3.04 0.21 -0.10", "In 0 (6 O) 3.05 -0.20 0.04", "O 101 (In4) 3.26 0.05 -0.02", "O 130 (In2Zn2) 3.39 -0.06 -0.02", "Zn 45 (4 O) 3.50 -0.14 -0.03", "In 11 (6 O) 3.59 0.24 -0.04", "Zn 44 (4 O) 3.64 0.11 -0.09", "O 147 (InGaZn2) 3.70 0.56 -0.07", "Ga 34 (4 O) 3.77 0.09 -0.06", "In 19 (6 O) 3.81 0.03 -0.04", "O 114 (In2Ga) 3.91 -0.25 0.03", "O 124 (InZn3) 3.98 0.22 -0.07"]}, "initial-state_shifts_in_r²SCAN_of_the_cell's_90_O": {"mean_change_from_the_perfect_film_of_the_11_within_4_Å_eV": -0.13, "greatest_eV": {"here": 0.82, "at_the_same_sites_in_the_perfect_film": 0.79}, "number_over_+0.8_eV": {"here": 1, "at_the_same_sites_in_the_perfect_film": 0}}, "rough_addition_to_the_shifts_beside_the_defect_if_it_were_alone,_with_no_background_or_free_carriers,_as_a_point_charge_in_the_film's_calculated_static_permittivity_eV": -0.18, "mean_seconds_for_one_hole_on_16_vCPUs,_with_the_last_two_starting_from_r²SCAN's_orbitals": {"the start in PBEsol": 213, "r²SCAN": 360, "LAK": 418, "HSE06": 2398}, "run_times": ["r²SCAN ground state, with core levels and field gradients, in VASP, 2 runs (162 to 163 atoms): 357 to 1,687 s each on 16 vCPUs (AMD EPYC, Intel Xeon).", "single points with a core hole in r²SCAN, then LAK, then HSE06, in VASP, 2 runs (163 atoms): 2,891 to 3,891 s each on 16 vCPUs (AMD EPYC, Intel Xeon).", "LAK ground state, with core levels and field gradients, in VASP (163 atoms): 839 s on 16 vCPUs (Intel Xeon).", "HSE06 ground state, with core levels and field gradients, in VASP (163 atoms): 2,545 s on 16 vCPUs (Intel Xeon)."]}